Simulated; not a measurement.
{"material": "amorphous Pb₅₀Ba₃₅Bi₁₅ oxide", "nominal_atomic_percent": {"Ba": 16.87, "Bi": 7.23, "O": 51.81, "Pb": 24.1}, "how_its_cells_were_made": "The learned potential PET-MAD-S 1.6 cooled 6 melts of about 101 atoms (starting temperature 3900 to 4400 K) at 85 to 97 K/ps, with its pressure corrected to DFT's, to 45% of their starting temperature, and then to 300 K in a few ps. VASP, in r²SCAN+rVV10 without spin, then relaxed each glass's atoms and volume at 0 K. Springs kept the hot anions from pairing. So fast a quench leaves more disorder than a real glass has, and the composition may really crystallise or unmix.", "cell": "Number 5 of 6. One cell's values scatter about the glass's.", "atoms_in_the_cell": {"Ba": 17, "Bi": 6, "O": 50, "Pb": 24}, "structure": {"method": "A learned potential's quench, last relaxed in r²SCAN+rVV10 by our DFT code.", "cubic_cell_side_angstrom": 12.981, "positions_angstrom": {"Ba": [[11.3, 7.49, 9.31], [2.71, 9.75, 5.25], [11.96, 0.38, 5.29], [1.49, 9.93, 10.21], [5.46, 6.39, 6.29], [4.01, 7.68, 11.42], [0.24, 0.35, 12.47], [5.74, 2.35, 2.67], [12.89, 3.66, 1.56], [7.24, 7.36, 9.57], [9.2, 7.45, 5.15], [7.15, 10.63, 11.3], [4.01, 12.22, 12.19], [10.08, 4.19, 11.63], [1.8, 5.8, 8.04], [9.62, 10.58, 7.77], [9.49, 10.66, 2.69]], "Bi": [[6.2, 2.35, 11.89], [4.91, 4.62, 9.5], [6.54, 9.8, 5.75], [10.68, 10.7, 11.12], [2.6, 9.72, 1.45], [9.83, 5.51, 2.03]], "O": [[9.31, 9.38, 10.32], [9.62, 12.23, 10.14], [5.68, 5.53, 11.21], [12.15, 5.13, 10.11], [6.0, 4.09, 4.82], [10.76, 8.14, 6.9], [10.34, 3.68, 1.29], [4.61, 7.21, 0.91], [4.32, 6.48, 8.81], [4.97, 3.37, 0.47], [11.08, 8.57, 3.69], [1.85, 9.96, 7.61], [6.71, 4.92, 8.35], [11.92, 10.24, 9.52], [8.79, 11.49, 0.24], [12.58, 2.79, 11.96], [2.18, 9.15, 12.57], [9.78, 12.81, 4.1], [8.56, 5.77, 0.39], [4.59, 12.68, 9.27], [9.02, 2.55, 9.67], [8.3, 2.72, 6.51], [11.72, 2.47, 3.72], [11.91, 10.84, 6.17], [6.99, 11.16, 8.7], [4.05, 1.81, 11.39], [6.88, 8.18, 12.2], [7.37, 8.26, 6.95], [9.31, 6.5, 10.65], [1.89, 11.65, 1.03], [3.69, 2.02, 4.82], [1.78, 1.76, 0.91], [1.87, 12.72, 10.74], [12.19, 5.5, 3.42], [4.59, 9.99, 10.55], [9.89, 0.2, 7.1], [8.27, 2.29, 3.65], [6.73, 0.27, 11.29], [0.77, 3.99, 5.94], [11.33, 6.47, 0.94], [1.02, 7.43, 9.95], [3.61, 4.54, 6.51], [2.03, 4.48, 10.24], [4.03, 11.62, 4.17], [4.4, 0.31, 1.75], [7.23, 1.67, 0.6], [1.5, 12.31, 5.59], [4.69, 10.29, 1.13], [4.97, 8.6, 5.13], [7.99, 9.47, 4.29]], "Pb": [[9.99, 1.59, 2.51], [4.77, 10.6, 8.52], [10.52, 1.0, 9.05], [2.95, 1.13, 9.46], [5.6, 11.75, 2.67], [8.86, 0.52, 12.46], [5.14, 2.88, 6.44], [8.18, 4.07, 4.83], [12.6, 7.44, 2.48], [2.89, 3.29, 12.64], [3.54, 0.03, 5.87], [12.36, 8.8, 5.65], [8.82, 4.1, 8.17], [0.17, 3.17, 9.9], [0.75, 5.96, 11.48], [2.52, 4.0, 4.67], [6.07, 5.48, 0.47], [8.26, 0.56, 5.6], [2.34, 0.34, 2.55], [11.76, 4.22, 5.15], [6.2, 8.56, 1.37], [6.76, 0.35, 8.98], [0.52, 11.65, 7.55], [9.17, 7.74, 12.45]]}}, "density": {"method": "The volume that VASP's r²SCAN+rVV10 gave after the learned potential's quench.", "known_error": "It was 4% from the measured density (root mean square) in 45 oxide glasses and dense films.", "g_per_cm3": 7.11}, "thermal_conductivity": {"method": "Calculated by the harmonic theory of Allen and Feldman, in r²SCAN+rVV10 without spin, by our plane-wave PAW DFT code. That relaxed the cell's atoms again at its volume, to 0.003 eV/Å, and found its force constants by perturbation theory, at 500 eV and Γ. They were interpolated to 4×4×4 wavevectors, with the long-ranged forces of the Born charges. A mode's diffusivity sums its couplings to the others by the heat flux, and we gave that sum's delta function a Gaussian's standard deviation of 0.53 meV, which is four spacings of the lower half of the modes. The modes have Bose–Einstein statistics, and the structure is frozen at every temperature. Anharmonicity, the long free paths of sound waves, any electrons' heat and a film's interfaces are left out.", "known_error": "It usually reads low, and it failed its check on films. For about 55 bulk oxide glasses at room temperature, it gave a median 0.8 of the measured value, and 0.65 to 1.1 for eight in ten. About a quarter of those were measured as diffusivities, which we multiplied by our own heat capacities. For 19 oxide and nitride films the median was 0.8 too, but that range was 0.5 to 1.6, and it predicted the changes between one laboratory's films no better than assuming none. In–Zn and In–Ga–Zn oxides read 0.45 to 0.75, and no oxide of Hf or Zr could be checked. Other temperatures are nearly unchecked, and the cold values can be much lower still, as Si₃N₄'s was at 100 K.", "at_300_k_w_per_m_k": 0.316, "along_x_y_and_z_at_300_k_w_per_m_k": [0.3, 0.356, 0.292], "by_temperature_w_per_m_k": {"100 K": 0.207, "150 K": 0.251, "200 K": 0.282, "250 K": 0.302, "300 K": 0.316, "400 K": 0.332, "500 K": 0.34, "600 K": 0.344}}, "dielectric_response": {"method": "Perturbation theory in r²SCAN+rVV10 by our DFT code, on a shifted 2×2×2 mesh, with the ions' part from the harmonic modes at Γ. One soft mode can dominate that part in a cell.", "known_error": "These weren't themselves checked against measurements. In 356 oxide cells both constants were a median 2% above those of a method in VASP, whose static constant erred by about 25% against measured oxides. That one was 1.6 to 1.8 times too high for five of nine films with much La or Zr, and only 0.4 to 0.6 of the four highest measured constants, those of Nb₂O₅, SrTa₂O₆, LaLuO₃ and a bismuth borate.", "electronic_dielectric_constant": 4.58, "static_dielectric_constant": 14.5, "mean_born_charges_e": {"Ba": 2.75, "Bi": 2.98, "O": -2.42, "Pb": 2.34}}, "run_times": ["r²SCAN+rVV10 relaxation, perturbation theory with a field and Allen–Feldman sums in our DFT code (97 atoms): 2,172 s on 16 vCPUs (AMD EPYC)."]}